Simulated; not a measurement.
{"formula": "AgHgBrF2", "space_group": "P2_1/m", "property": "effective masses", "method": {"name": "r²SCAN+rVV10 without spin–orbit coupling or phonons, as the bare bands' conductivity masses, averaged over each edge's carriers at 300 K", "program": "The DFT code and BoltzTraP2 26.3.1"}, "notes": ["A carrier's mass is the harmonic mean over directions.", "The distance to the next band is the least at one k-point, among the states within 0.1 eV of the edge.", "Spin–orbit coupling on its heavy atoms can change the masses markedly.", "Coordinates of k are in the reciprocal axes of the conventional cell.", "The remaining notes are on the crystal's structure and ground state.", "r²SCAN+rVV10 puts Cu's and Ag's filled d levels too high, so such a compound's gap is typically 1 to 2 eV too narrow, and can close."], "caution": "Some of these results are doubtful; see the notes after them.", "values": {"electron_mass_mₑ": 0.34, "electron_masses_by_direction_mₑ": {"at 12° from a": 0.3, "at 12° from the normal to the ab plane": 0.33, "along b": 0.41}, "electron_density_of_states_mass_mₑ": 0.33, "effective_density_of_conduction_states_at_300_K_per_cm3": 4.8e+18, "conduction_bottom_at": "Γ", "distance_to_the_next_conduction_band_eV": 1.95, "hole_mass_mₑ": 3.4, "hole_masses_by_direction_mₑ": {"at 9° from [101]": 1.5, "along b": 6.4, "at 20° from a": 13}, "hole_density_of_states_mass_mₑ": 8.5, "effective_density_of_valence_states_at_300_K_per_cm3": 6.2e+20, "valence_top_at": "zone-boundary point k = (0.5, 0, 0)", "distance_to_the_next_valence_band_eV": 0.14}, "structure": {"cell": {"a": 6.101, "b": 4.205, "c": 7.629, "beta": 105.5}, "sites": [["Ag", "2e", 0.2341, 0.25, 0.4401], ["Hg", "2e", 0.1919, 0.25, 0.9036], ["Br", "2e", 0.5327, 0.25, 0.7737], ["F", "2e", 0.0097, 0.25, 0.1172], ["F", "2e", 0.9448, 0.25, 0.6164]], "relaxed_in": "r²SCAN+rVV10", "starting_structure": "a calculated one from the Alexandria database"}, "ground_state": {"method": "r²SCAN+rVV10", "program": "dft", "energy_above_hull_meV_per_atom": 52, "magnetic_order": "none"}, "notes_on_the_results": {"notes": ["The gap of these bands, 0.67 eV, is well under HSE06's with spin–orbit coupling, 1.71, so a light band's mass is probably too light."], "on_the_method": {"known_error": "We have no test on bands as narrow as its holes', whose masses depend strongly on the functional, and whose real carriers often hop as small polarons."}}, "run_times": {"this_property": ["r²SCAN+rVV10 single point with band energies, 5 runs (10 atoms, 120 k-points): from 8 s to 19 s (both of those: bands at 320 k-points) on 16 vCPUs, summing to 57 s.", "r²SCAN+rVV10 single point with band energies (10 atoms, 120 k-points, bands at 1 k-point): 18 s on 4 vCPUs (Intel Xeon).", "BoltzTraP2, band interpolation and Boltzmann transport (10 atoms, 6 bands, 594 irreducible k-points): 7 s on 4 vCPUs (AMD EPYC).", "Together these used 17 vCPU-minutes."]}}